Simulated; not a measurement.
{"formula": "NaBaPdH3", "space_group": "P6_3/mmc", "property": "elastic stiffness", "method": {"name": "r²SCAN, from the stresses under strains of about 1% with the atoms relaxed, at 0 K", "program": "dft", "known_error": "In our tests of r²SCAN on semiconductors and insulators without moments, the bulk modulus was typically 6% from the measured one (167 crystals), and the shear modulus 4%, mostly too high (57)."}, "notes": ["The constants are the independent ones, in Voigt's notation, with x along a and y in the plane of a and b.", "The first three moduli are a polycrystal's, as Hill's means of Reuss's and Voigt's bounds, and they give the sound speeds and the Debye temperature. The hydrostatic bulk modulus is a single crystal's, in the limit of zero pressure. The minimum conductivity is Cahill's estimate of what vibrations alone would carry in the same solid fully disordered, at high temperature, and isn't the crystal's.", "An elastically stable crystal can still have unstable vibrations.", "The remaining notes are on the crystal's structure and ground state.", "The gap in r²SCAN is typically 20 to 30% too narrow, by our tests."], "caution": "Some of these results are doubtful; see the notes after them.", "values": {"bulk_modulus_GPa": 38.4, "shear_modulus_GPa": 13.5, "young_modulus_GPa": 36.3, "poisson_ratio": 0.34, "elastically_stable": true, "elastic_constants_GPa": {"C11": 75.6, "C12": 25.2, "C13": 15.5, "C33": 81.8, "C44": 4.2}, "density_g_per_cm3": 4.64, "hydrostatic_bulk_modulus_GPa": 38.4, "bulk_modulus_bounds_GPa": [38.4, 38.4], "shear_modulus_bounds_GPa": [8.5, 18.5], "universal_anisotropy_index": 5.8, "bulk_over_shear_modulus": 2.84, "young_moduli_along_x_y_z_GPa": [65.8, 65.8, 77.0], "linear_compressibilities_along_x_y_z_per_TPa": [8.54, 8.54, 8.99], "longitudinal_sound_speed_km_per_s": 3.48, "transverse_sound_speed_km_per_s": 1.71, "mean_sound_speed_km_per_s": 1.92, "debye_temperature_K": 226, "minimum_lattice_thermal_conductivity_W_per_m_K": 0.6}, "structure": {"cell": {"a": 6.066, "c": 6.055}, "sites": [["Na", "2a", 0, 0, 0], ["Ba", "2c", "1/3", "2/3", 0.25], ["Pd", "2d", "1/3", "2/3", 0.75], ["H", "6h", 0.8312, 0.6624, 0.25]], "relaxed_in": "r²SCAN", "starting_structure": "a measured one from the Crystallography Open Database"}, "ground_state": {"method": "r²SCAN", "program": "dft", "energy_above_hull_meV_per_atom": 0, "magnetic_order": "none"}, "notes_on_the_results": {"notes": ["The crystal is so anisotropic that its polycrystal's shear modulus, and what follows from that, is only a rough guide."]}, "run_times": {"this_property": ["r²SCAN relaxation in a fixed cell for the elastic constants, 3 runs (12 atoms, 5×5×5 k-mesh): from 8 s (1 step) to 11 s (3 steps) on 4 vCPUs (AMD EPYC), summing to 30 s.", "r²SCAN relaxation in a fixed cell for the elastic constants, 2 runs (12 atoms, 5×5×5 k-mesh, 4 steps): 13 to 16 s each on 16 vCPUs (AMD EPYC).", "Together these used 9.7 vCPU-minutes."]}}